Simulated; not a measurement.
{"material": "amorphous SiO₂/largely crystalline HfO₂ with an oxide layer of 75% Lu and 25% Ca", "family": "dipole layers between amorphous silica and largely crystalline hafnia", "design": {"dopant": "Ca", "codopant": "Lu", "share": 75}, "added_cations_1e14_per_cm2": {"Ca": 1.81, "Lu": 5.44}, "method": "Learned potentials made this structure. NEP89 quenched the two films, and PET-MAD relaxed them, and then, with every mass set to 25 u, melted the middle of the stack at 5000 K, held it at 3200 K for 4.5 ps, cooled it to 1400 K in 9 ps and then to 100 K, and relaxed it. r²SCAN at 500 eV (PAW, Γ point, dipole correction) then relaxed it for up to 12 steps, towards 0.12 eV/Å. Atoms tagged 0 stayed where the potentials put them, and those tagged 2 moved as one body. The undoped stacks' and crystalline oxides' values were calculated beforehand in the DFT code, with the same PAW files. A threshold shift is the vacuum step of a blank, which is the same stack with a layer of HfO₂, less this stack's.", "check_against_measurements": "This method missed its check: for six elements, differences between mean shifts were 0.32 V off, where 0.25 was allowed and predicting no change gives 0.44. That supports a large change's direction, and not its size. The other quantities are unchecked. No measured shift was compared for Ca. No measured shift was compared for Lu.", "limits": "There is no silicon channel, gate metal or fixed charge, and the layer was put at the interface by hand. The potentials have no explicit long-range electrostatics. PET-MAD's energies favour large dipoles more than r²SCAN's do, so it probably exaggerates differences between layers. The slab's free faces can set its gap. The melt's height is fixed by an assumed volume for each oxide, which the added thickness mostly repeats.", "note": "This is one small glass. Its step scatters from glass to glass by 0.6 to 1.2 V, depending on the layer, so only the mean of many is a prediction. A state's shares are as the DFT code divides it among the atoms, and another division would give other shares.", "zero_of_the_shifts": "The blank only adds HfO₂ to HfO₂, which should shift nothing, yet its vacuum step lies 0.26 ± 0.05 V from that of the stack with no layer, for an unknown cause. So the zero of these shifts is unsure by about that much, and those from the blank were mostly more negative than the measured ones.", "threshold_shift_of_all_cells_V": {"mean": -0.442, "standard_error": 0.078, "cells": 128, "mean_from_the_stack_with_no_layer": -0.178}, "r2SCAN": {"vacuum_step_hafnia_less_silica_eV": 1.09, "slab_gap_eV": 3.003, "highest_filled_state_shares": {"O": 0.95, "Si": 0.0, "Hf": 0.04, "Lu": 0.0, "Ca": 0.0}, "lowest_empty_state_shares": {"O": 0.69, "Si": 0.27, "Hf": 0.0, "Lu": 0.02, "Ca": 0.02}, "threshold_shift_V": -2.097, "largest_force_left_eV_per_angstrom": 0.112, "dopants": {"Ca": {"effective_coordination_number": 4.34, "oxygen_bond_angstrom": 2.307, "share_of_its_oxygens_on_Si": 1.0, "share_of_its_oxygens_on_Hf": 0.22}, "Lu": {"effective_coordination_number": 5.45, "oxygen_bond_angstrom": 2.221, "share_of_its_oxygens_on_Si": 0.45, "share_of_its_oxygens_on_Hf": 0.58}}, "Si_O_Si_bridges": 39, "oxygens_on_one_Si": 18, "O_O_bonds": 0}, "structure_from_the_learned_potentials": {"cell_angstrom": [10.5, 10.5, 29.0], "elements": "O Si O Si O O O O O O Si O Si O O O O Si O Si O O O Si O O Si O O O O Si Si Si O O Si O Si O O O O O O O Si Si Si O Si O Si Si O Si O O O O Si O Si Si O O O O O O Si O O Hf O O Hf Hf Hf Hf O Hf O O Hf O Hf Hf Hf Hf O Hf O O O Hf O O Hf Hf O O O O O O O O O O O Hf Hf O O O O O Hf O Hf Hf O Hf Hf O O O Hf O O O O O O O Hf O O O O O O O Lu Lu O Lu Lu O O O O Lu O Lu O O O Ca O O Ca", "tags": "0111001110100100101001000110011000001110001100011101000001111011111110112112122221121222211112211221122221221212112122212112111222211211111212111111111111111111111", "positions_angstrom": [[3.092, 1.121, 7.641], [1.23, 9.004, 10.331], [5.129, 6.385, 9.899], [7.535, 10.238, 10.9], [2.183, 6.984, 5.85], [3.866, 6.94, 7.89], [1.994, 2.109, 9.791], [10.27, 8.4, 9.732], [3.396, 0.397, 11.297], [9.058, 6.115, 8.559], [5.667, 8.992, 12.832], [5.565, 9.463, 7.483], [1.804, 0.98, 8.606], [0.19, 6.016, 10.683], [3.583, 2.873, 5.827], [0.832, 9.074, 6.488], [7.733, 1.164, 10.15], [8.568, 6.41, 7.049], [1.91, 9.988, 9.219], [7.041, 9.083, 8.044], [3.903, 4.361, 8.124], [2.646, 1.546, 20.068], [1.005, 6.893, 8.161], [4.42, 4.039, 6.61], [9.868, 6.897, 6.159], [0.768, 9.79, 11.641], [9.071, 1.892, 15.476], [9.535, 0.22, 5.48], [8.294, 2.97, 8.11], [10.428, 9.799, 14.083], [6.204, 10.2, 11.822], [8.001, 0.454, 6.013], [0.483, 0.132, 6.215], [3.167, 1.306, 6.036], [6.786, 10.088, 5.275], [8.024, 4.979, 6.426], [0.455, 6.289, 12.425], [6.692, 2.873, 12.778], [7.743, 3.818, 13.584], [7.524, 7.674, 7.291], [7.779, 2.079, 5.834], [0.487, 0.898, 7.662], [7.106, 9.097, 9.677], [7.938, 5.261, 12.898], [7.997, 10.326, 7.542], [5.934, 3.531, 6.816], [3.774, 6.914, 6.246], [8.137, 2.724, 9.752], [3.05, 1.904, 11.265], [8.732, 9.754, 11.846], [7.532, 3.424, 6.758], [4.456, 2.753, 11.108], [3.947, 5.738, 8.997], [5.308, 9.598, 5.886], [4.627, 8.132, 5.534], [0.841, 7.464, 6.638], [4.285, 0.281, 5.468], [6.871, 3.68, 10.326], [5.492, 9.348, 14.379], [10.028, 7.586, 12.637], [10.098, 9.268, 12.647], [4.343, 5.45, 5.782], [10.378, 6.846, 9.31], [5.758, 3.553, 11.597], [9.529, 3.154, 10.378], [2.345, 7.904, 10.548], [2.042, 2.736, 12.255], [2.8, 5.294, 10.116], [8.272, 0.521, 15.349], [1.712, 0.873, 5.403], [6.975, 3.797, 16.531], [8.977, 2.91, 14.132], [3.646, 3.113, 21.718], [6.583, 6.436, 14.21], [6.732, 7.713, 12.656], [8.846, 8.359, 23.673], [10.24, 5.884, 17.415], [10.143, 3.108, 23.301], [2.232, 8.361, 22.2], [4.895, 3.109, 23.302], [6.367, 10.109, 21.911], [4.851, 2.245, 20.1], [4.762, 0.482, 19.14], [8.896, 6.608, 21.715], [10.235, 8.799, 18.499], [8.846, 1.361, 23.673], [10.143, 6.608, 23.301], [10.144, 10.108, 23.302], [7.48, 1.358, 22.197], [2.681, 6.299, 15.259], [1.234, 10.087, 18.147], [1.358, 3.094, 19.328], [10.256, 4.347, 18.58], [8.895, 10.107, 21.715], [3.597, 8.361, 23.676], [8.06, 9.276, 16.268], [7.601, 7.49, 15.437], [3.597, 4.865, 23.677], [2.231, 4.862, 22.201], [3.134, 6.633, 19.179], [4.618, 6.471, 14.572], [0.787, 4.859, 23.723], [3.597, 1.362, 23.675], [8.847, 4.86, 23.674], [1.118, 6.61, 21.912], [2.108, 2.864, 17.533], [8.897, 3.109, 21.714], [6.04, 8.358, 23.721], [5.576, 3.052, 16.481], [6.368, 3.108, 21.912], [2.943, 4.151, 15.037], [4.894, 10.108, 23.302], [4.336, 9.302, 16.143], [0.184, 1.803, 15.581], [6.039, 1.358, 23.724], [6.987, 1.619, 19.992], [1.118, 3.109, 21.914], [1.118, 10.111, 21.913], [7.481, 4.858, 22.197], [10.105, 8.724, 16.548], [2.23, 1.36, 22.201], [7.031, 6.398, 19.184], [1.018, 7.045, 18.282], [7.48, 8.359, 22.198], [2.945, 10.028, 19.238], [2.256, 4.917, 20.002], [3.228, 5.725, 17.181], [3.646, 10.11, 21.717], [4.894, 6.608, 23.301], [6.367, 6.608, 21.91], [3.646, 6.612, 21.717], [7.537, 4.778, 20.144], [8.621, 9.968, 18.18], [0.789, 8.359, 23.725], [4.526, 3.553, 18.836], [10.345, 1.934, 19.582], [3.722, 3.748, 16.93], [1.943, 6.476, 13.095], [5.081, 6.459, 19.129], [0.789, 1.358, 23.725], [5.374, 5.03, 12.134], [6.039, 4.858, 23.723], [7.222, 8.238, 20.06], [3.744, 8.634, 18.019], [8.636, 3.033, 19.413], [1.199, 10.126, 15.814], [2.344, 8.337, 20.122], [0.934, 3.871, 10.772], [6.714, 10.056, 19.187], [8.826, 7.106, 18.204], [6.245, 9.473, 17.111], [8.299, 2.779, 16.676], [7.076, 4.446, 14.985], [3.693, 6.457, 11.789], [0.658, 5.45, 15.618], [1.03, 3.547, 14.423], [3.241, 0.339, 16.109], [0.206, 4.718, 12.738], [7.273, 4.99, 17.538], [7.116, 6.179, 10.91], [4.376, 8.404, 12.097], [2.603, 8.285, 15.508], [4.171, 9.302, 10.069]]}, "structure_after_r2SCAN": {"cell_angstrom": [10.5, 10.5, 29.0], "elements": "O Si O Si O O O O O O Si O Si O O O O Si O Si O O O Si O O Si O O O O Si Si Si O O Si O Si O O O O O O O Si Si Si O Si O Si Si O Si O O O O Si O Si Si O O O O O O Si O O Hf O O Hf Hf Hf Hf O Hf O O Hf O Hf Hf Hf Hf O Hf O O O Hf O O Hf Hf O O O O O O O O O O O Hf Hf O O O O O Hf O Hf Hf O Hf Hf O O O Hf O O O O O O O Hf O O O O O O O Lu Lu O Lu Lu O O O O Lu O Lu O O O Ca O O Ca", "tags": "0111001110100100101001000110011000001110001100011101000001111011111110112112122221121222211112211221122221221212112122212112111222211211111212111111111111111111111", "positions_angstrom": [[3.092, 1.121, 7.641], [1.254, 8.96, 10.307], [5.154, 6.374, 9.854], [7.525, 10.25, 10.856], [2.183, 6.984, 5.85], [3.866, 6.94, 7.89], [1.986, 2.122, 9.749], [10.272, 8.381, 9.72], [3.444, 0.387, 11.149], [9.058, 6.115, 8.559], [5.663, 8.967, 12.726], [5.565, 9.463, 7.483], [1.804, 0.98, 8.606], [0.158, 5.968, 10.651], [3.583, 2.873, 5.827], [0.832, 9.074, 6.488], [7.701, 1.162, 10.084], [8.568, 6.41, 7.049], [1.873, 9.985, 9.198], [7.041, 9.083, 8.044], [3.903, 4.361, 8.124], [2.368, 1.6, 19.627], [1.005, 6.893, 8.161], [4.42, 4.039, 6.61], [9.868, 6.897, 6.159], [0.817, 9.662, 11.668], [8.924, 1.732, 15.304], [9.535, 0.22, 5.48], [8.294, 2.97, 8.11], [10.268, 9.724, 14.005], [6.23, 10.219, 11.803], [8.001, 0.454, 6.013], [0.483, 0.132, 6.215], [3.167, 1.306, 6.036], [6.786, 10.088, 5.275], [8.024, 4.979, 6.426], [0.359, 6.226, 12.384], [6.709, 2.781, 12.566], [7.76, 3.732, 13.365], [7.524, 7.674, 7.291], [7.779, 2.079, 5.834], [0.487, 0.898, 7.662], [7.09, 9.086, 9.657], [7.998, 5.172, 12.686], [7.997, 10.326, 7.542], [5.934, 3.531, 6.816], [3.774, 6.914, 6.246], [8.133, 2.715, 9.731], [3.071, 1.885, 11.206], [8.768, 9.748, 11.704], [7.532, 3.424, 6.758], [4.439, 2.776, 10.994], [3.947, 5.738, 8.997], [5.308, 9.598, 5.886], [4.627, 8.132, 5.534], [0.841, 7.464, 6.638], [4.285, 0.281, 5.468], [6.851, 3.693, 10.188], [5.44, 9.283, 14.267], [9.896, 7.508, 12.558], [10.043, 9.18, 12.567], [4.343, 5.45, 5.782], [10.381, 6.831, 9.307], [5.759, 3.544, 11.467], [9.522, 3.118, 10.378], [2.383, 7.866, 10.426], [2.057, 2.642, 12.222], [2.813, 5.277, 10.116], [8.115, 0.368, 15.196], [1.712, 0.873, 5.403], [6.85, 3.731, 16.254], [8.925, 2.776, 13.966], [3.241, 3.151, 21.325], [6.496, 6.328, 13.989], [6.719, 7.68, 12.508], [8.441, 8.398, 23.28], [9.943, 6.008, 16.998], [9.738, 3.146, 22.908], [1.827, 8.399, 21.807], [4.49, 3.147, 22.91], [5.962, 10.147, 21.518], [4.552, 2.282, 19.768], [4.57, 0.493, 18.844], [8.49, 6.646, 21.322], [10.245, 8.738, 18.354], [8.441, 1.4, 23.28], [9.738, 6.646, 22.908], [9.739, 10.146, 22.909], [7.075, 1.397, 21.804], [2.546, 6.342, 15.011], [1.061, 10.148, 17.863], [1.108, 3.163, 18.792], [10.0, 4.405, 18.071], [8.49, 10.146, 21.322], [3.192, 8.4, 23.283], [8.03, 9.096, 16.14], [7.56, 7.308, 15.247], [3.192, 4.903, 23.284], [1.826, 4.9, 21.808], [2.875, 6.655, 18.887], [4.503, 6.47, 14.193], [0.382, 4.897, 23.33], [3.192, 1.4, 23.282], [8.442, 4.898, 23.281], [0.713, 6.649, 21.519], [1.823, 3.034, 16.912], [8.492, 3.147, 21.322], [5.635, 8.396, 23.328], [5.432, 3.027, 16.206], [5.963, 3.146, 21.519], [2.91, 4.246, 14.686], [4.489, 10.146, 22.909], [4.256, 9.304, 16.006], [0.023, 1.634, 15.475], [5.634, 1.396, 23.331], [6.723, 1.72, 19.624], [0.713, 3.147, 21.521], [0.713, 10.149, 21.52], [7.076, 4.897, 21.804], [10.077, 8.562, 16.359], [1.825, 1.398, 21.808], [6.766, 6.455, 18.838], [0.837, 6.943, 17.953], [7.075, 8.397, 21.805], [2.756, 10.083, 18.998], [1.931, 4.92, 19.617], [3.111, 5.754, 16.882], [3.241, 10.148, 21.324], [4.489, 6.646, 22.908], [5.962, 6.646, 21.517], [3.242, 6.65, 21.324], [7.188, 4.81, 19.772], [8.586, 9.88, 17.989], [0.384, 8.397, 23.332], [4.181, 3.575, 18.506], [10.115, 2.042, 19.171], [3.597, 3.802, 16.578], [1.85, 6.564, 12.929], [4.822, 6.407, 18.786], [0.384, 1.396, 23.332], [5.435, 5.008, 12.062], [5.634, 4.896, 23.33], [6.843, 8.272, 19.724], [3.546, 8.611, 17.85], [8.374, 3.121, 19.05], [1.117, 10.076, 15.655], [1.809, 8.401, 19.723], [0.946, 3.834, 10.791], [6.615, 10.14, 18.891], [8.588, 7.194, 17.93], [6.17, 9.325, 16.93], [8.114, 2.666, 16.448], [6.998, 4.346, 14.71], [3.715, 6.463, 11.812], [0.564, 5.512, 15.327], [0.968, 3.476, 14.514], [3.173, 0.351, 15.99], [0.227, 4.648, 12.715], [7.136, 4.965, 17.209], [7.17, 6.168, 10.78], [4.386, 8.427, 11.939], [2.563, 8.315, 15.295], [4.166, 9.254, 9.93]]}, "run_times": ["melt and quench of 2 cells with the learned potential PET-MAD, 64 runs (163 atoms): 2,431 to 6,362 s each on 4 vCPUs (AMD EPYC, Intel Xeon).", "r²SCAN relaxation, 128 runs (163 atoms): 152 to 1,458 s each on 16 vCPUs (AMD EPYC, Intel Xeon).", "HSE06 single point, 4 runs (163 atoms): 861 to 1,273 s each on 16 vCPUs (AMD EPYC, Intel Xeon)."]}